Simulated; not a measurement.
{"formula": "Na4LiCoF8", "space_group": "Cmmm", "property": "Bader charges", "method": {"name": "r²SCAN+U (U = 2.3 eV on Co), with Bader's analysis of the density", "program": "our DFT code", "known_error": "In our tests on over 100 crystals, our DFT code's and VASP's mean charges of an element differed by 0.01 e in the median, and by about 0.3 e at most, in perchlorates, where our DFT code's match a calculation with all the electrons."}, "notes": ["Sites are numbered by element in the order of the structure's list, and are given only where an element's atoms differ by 0.05 e or more.", "A Bader charge is not an oxidation state: in a salt it's usually smaller, and in an alloy it also counts how the atoms share the space.", "Our own script averages the atoms' charges, and gives any maximum of the density on a bond between two like atoms of a non-metal or metalloid to those atoms.", "The remaining notes are on the crystal's structure and ground state.", "In our tests on five chlorides and bromides, the gap in r²SCAN with a U was up to 1.5 eV too narrow. We have tested no fluoride, whose gap may be several eV too narrow.", "r²SCAN+U can choose the wrong magnetic order, or give one to a crystal that really has none."], "caution": "The crystal's structure or ground state is in some doubt; see the notes after the results.", "values": {"mean_charges_e": {"Na": 0.9, "Li": 0.92, "Co": 1.97, "F": -0.81}, "charges_of_unlike_sites_e": {"F1": -0.89, "F2": -0.8, "F3": -0.78}, "mean_basin_volumes_Å3": {"Na": 8.2, "Li": 3.1, "Co": 7.2, "F": 16.4}}, "structure": {"cell": {"a": 6.508, "b": 9.038, "c": 6.315}, "sites": [["Na", "8m", 0.25, 0.25, 0.2398], ["Li", "2a", 0, 0, 0], ["Co", "2d", 0, 0, 0.5], ["F", "4i", 0, 0.2122, 0], ["F", "4j", 0, 0.217, 0.5], ["F", "8o", 0.1976, 0, 0.2772]], "relaxed_in": "r²SCAN+U (U = 2.3 eV on Co)", "starting_structure": "a calculated one, made by putting other elements into a structure from the Materials Project or the Crystallography Open Database and relaxing it with the learned potential PET-OMat"}, "ground_state": {"method": "r²SCAN+U", "program": "our DFT code", "energy_above_hull_meV_per_atom": 36, "magnetic_order": "antiferromagnetic", "kind_of_order_is_decided_in_this_method": false}, "notes_on_the_results": {"notes": ["The basins leave out 6% of the cell, where the density is under 0.001 electrons per bohr³.", "The remaining notes are on the crystal's structure and ground state.", "The magnetic order is undecided, since the lowest states are too close to rank with confidence."]}, "run_times": {"this_property": ["Our DFT code, r²SCAN+U single point with Bader charges (28 atoms, 96 k-points, spin-polarised): 20 s on 16 vCPUs (Intel Xeon)."]}}